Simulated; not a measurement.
{"formula": "Mg3Al2", "space_group": "P4_132", "property": "Bader charges", "method": {"name": "r²SCAN, with Bader's analysis of the density", "program": "our DFT code", "known_error": "In our tests on over 100 crystals, our DFT code's and VASP's mean charges of an element differed by 0.01 e in the median, and by about 0.3 e at most, in perchlorates, where our DFT code's match a calculation with all the electrons."}, "notes": ["A Bader charge is not an oxidation state: in a salt it's usually smaller, and in an alloy it also counts how the atoms share the space.", "Our own script averages the atoms' charges, and gives any maximum of the density on a bond between two like atoms of a non-metal or metalloid to those atoms.", "Electrons between the atoms, as in an electride, count as an atom's unless the density has a maximum there."], "values": {"mean_charges_e": {"Mg": 1.33, "Al": -1.99}, "mean_basin_volumes_Å3": {"Mg": 8.9, "Al": 36.0}}, "structure": {"cell": {"a": 7.334}, "sites": [["Mg", "12d", 0.125, 0.2042, 0.4542], ["Al", "8c", 0.068, 0.068, 0.068]], "relaxed_in": "r²SCAN", "starting_structure": "a calculated one from the Open Quantum Materials Database"}, "ground_state": {"method": "r²SCAN", "program": "our DFT code", "energy_above_hull_meV_per_atom": 0, "magnetic_order": "none"}, "run_times": {"this_property": ["Our DFT code, r²SCAN single point with Bader charges (20 atoms, 256 k-points): 45 s on 4 vCPUs (AMD EPYC)."]}}